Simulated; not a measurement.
{"formula": "Sr2SiO4", "space_group": "P2_1/c", "property": "surface energy and band edges", "of": {"face": "(0 1 0)", "termination": "half a plane of Sr2O2, with Sr at 1.14 Å beneath it as cut"}, "method": {"name": "r²SCAN on a slab, with HSE06 for the band edges that are marked so", "program": "dft", "known_error": "In our tests on ten faces, ionisation energies were on average 0.4 eV off in HSE06 and 0.8 in r²SCAN, and up to 1.1 and 1.7 too low (MgO), and seven faces' affinities 0.3 and 0.4 eV off on average, and up to 0.9 and 1.2; the surface energy is untested."}, "notes": ["The band edges are the crystal's own, and leave out the face's states in the gap.", "The cut leaves half of one plane on each side, and a face that ends in a whole plane can have very different values.", "The cut breaks 25.4 Sr–O (2.40 to 2.83 Å) bonds per nm², for the two new faces together.", "The slab is bare and stoichiometric. A learned potential (PET-OMat) chose its cut and starting positions, from which r²SCAN relaxed it, with its middle held. A reconstruction may have been missed.", "The remaining notes are on the crystal's structure and ground state.", "The gap in r²SCAN is typically 20 to 30% too narrow, by our tests."], "caution": "Some of these results are doubtful; see the notes after them.", "structure": {"cell": {"a": 5.673, "b": 7.089, "c": 11.01, "beta": 117.85}, "sites": [["Sr", "4e", 0.0296, 0.0003, 0.3026], ["Sr", "4e", 0.3135, 0.1579, 0.0767], ["Si", "4e", 0.3395, 0.7212, 0.0813], ["O", "4e", 0.155, 0.6774, 0.6412], ["O", "4e", 0.2429, 0.6816, 0.4292], ["O", "4e", 0.2909, 0.0042, 0.5698], ["O", "4e", 0.3459, 0.2308, 0.8221]], "relaxed_in": "r²SCAN", "starting_structure": "a calculated one from the Materials Project", "slab": {"atoms": 84, "thickness_A": 21.3, "surface_cell": {"a": 5.67, "b": 9.75, "gamma": 93.1}}}, "values": {"surface_energy_J_per_m2": 0.96, "ionisation_energy_eV": 4.49, "electron_affinity_eV": -0.91, "ionisation_energy_hse06_eV": 5.24, "electron_affinity_hse06_eV": -1.1, "gap_at_face_eV": 3.74, "empty_surface_states_below_conduction_bottom_eV": 1.66, "tensile_surface_stress_averaged_over_directions_N_per_m": 0.8, "outer_atoms_move_out_from_slab_middle_A": {"Sr": -0.16, "O": -0.1}}, "ground_state": {"method": "r²SCAN", "program": "dft", "energy_above_hull_meV_per_atom": 0, "magnetic_order": "none"}, "notes_on_the_results": {"notes": ["The lowest of the face's empty states lies only 0.75 eV under the vacuum level, and so may reach well outside the face."]}, "run_times": {"this_property": ["The learned potential PET-OMat, first guess at the structure, which DFT may not use (28 atoms): 17 s on 4 vCPUs (Intel Xeon).", "The learned potential PET-OMat, screening and relaxations of candidate slabs, 3 runs (at most 128 atoms): from 1.9 min (1 face) to 12 min (14 faces) on 16 vCPUs (Intel Xeon), summing to 16 min.", "r²SCAN relaxation in a fixed cell, 6 runs (cell with vacuum): from 1.8 min (56 atoms, 6 k-points, 6 steps) to 6.9 min (56 atoms, 9 k-points, 6 steps) on 16 vCPUs, summing to 23 min.", "r²SCAN single point, 9 runs (cell with vacuum): from 15 s (56 atoms, 6 k-points) to 77 s (84 atoms, 12 k-points) on 16 vCPUs (AMD EPYC), summing to 5.4 min.", "r²SCAN single point, 3 runs (28 atoms): from 19 s (45 k-points) to 22 s (48 k-points) on 4 vCPUs (AMD EPYC), summing to 63 s.", "r²SCAN single point with band energies, 3 runs (84 atoms, cell with vacuum): from 2.9 min to 3.6 min (both of those: 12 k-points, bands at 22 k-points) on 16 vCPUs, summing to 10 min.", "r²SCAN single point with band energies, 2 runs (28 atoms, bands at 1 k-point): 17 s (18 k-points) and 18 s (24 k-points) on 4 vCPUs (AMD EPYC).", "HSE06 single point, 4 runs: from 53 s (28 atoms, 18 k-points) to 16 min (56 atoms, 4 k-points, cell with vacuum) on 16 vCPUs, summing to 40 min.", "Together these used 25 vCPU-hours.", "These runs were for 3 cuts of its faces together."]}}